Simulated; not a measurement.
{"formula": "CaMn3Ge2", "space_group": "P6_3/mmc", "property": "orbital make-up of the electronic states", "method": {"name": "r²SCAN, with Löwdin's projections of the states", "program": "our DFT code", "known_error": "In our tests on 61 crystals, our DFT code and VASP agreed within 0.05 eV on a centre and 1 point on a share nine times in ten, but another choice of orbitals often changes a share by 10 to 60% of itself, and typically moves a centre by 0.1 eV, or by 0.3 for an early metal's d and 0.7 for a metal's p."}, "notes": ["Our DFT code projects the states on free atoms' orbitals, made orthogonal by Löwdin's method, and our own script averages over energy, so counts and shares are approximate.", "A shell's centre is the mean energy of the middle 80% of its filled states, over all its element's atoms, and its marks are the means around their 10% and 90% points. Its count includes its share of the bonds, so a formally empty shell has one too.", "Energies are from the Fermi level, and states are counted down to −12 eV, or −17 for Ge 4s and Ge 4p. A shell may have gaps between its marks, so its centre is a mean and needn't be a level. Weight in a distant band can pull a mark far out, and the centre too.", "Densities of states are of both spins, and are converged to about 5%, except beside narrow peaks and in dips. Those at the Fermi level are averaged over about 0.1 eV, so beside a steep edge they take in its tail.", "The rest of the states lies in shells that aren't named, such as most elements' outer s, or in no orbital, as between the atoms. Most metals' empty p shells aren't projected on, so their neighbours' counts and shares take in part of that weight.", "The empty d shell of Ca is projected on for the shares, and not for the counts.", "The d shell of Ca is wide enough to take in part of the neighbours' states, so its weight at the Fermi level can be too high.", "The remaining notes are on the crystal's structure and ground state.", "r²SCAN can give a metal moments that are too large, or that the real one lacks, and can choose the wrong order.", "r²SCAN's large moments on Mn made several metals' volumes over 5% too large in our tests."], "values": {"filled_shells": {"Mn 3d": {"electrons_per_atom": 5.6, "centre_eV": -3.32, "lower_mark_eV": -4.6, "upper_mark_eV": -1.2}, "Ge 4s": {"electrons_per_atom": 1.6, "centre_eV": -8.86, "lower_mark_eV": -10.1, "upper_mark_eV": -4.2}, "Ge 4p": {"electrons_per_atom": 3.8, "centre_eV": -2.81, "lower_mark_eV": -5.1, "upper_mark_eV": -0.8}}, "states_at_the_fermi_level_per_eV_per_atom": 0.46, "mean_states_per_eV_per_atom_in_ranges_from_the_fermi_level": {"−1.5 to 0 eV": 0.54, "−0.3 to 0 eV": 0.34, "0 to 0.3 eV": 0.5, "0 to 1.5 eV": 0.75}, "shares_at_the_fermi_level_percent": {"Mn 3d": 58, "Ge 4p": 17, "Ca 3d": 11, "Ge 4s": 1, "the rest": 14}, "states_at_the_fermi_level_per_eV_per_atom_of_its_element": {"Ca 3d": 0.3, "Mn 3d": 0.53, "Ge 4s": 0.011, "Ge 4p": 0.23}}, "structure": {"cell": {"a": 4.267, "c": 14.163}, "sites": [["Ca", "2b", 0, 0, 0.25], ["Mn", "2a", 0, 0, 0], ["Mn", "4f", "1/3", "2/3", 0.0744], ["Ge", "4f", "1/3", "2/3", 0.6145]], "relaxed_in": "r²SCAN", "starting_structure": "a calculated one from the Alexandria database"}, "ground_state": {"method": "r²SCAN", "program": "our DFT code", "energy_above_hull_meV_per_atom": 62, "magnetic_order": "ferrimagnetic"}, "notes_on_the_results": {"notes": ["Within 1.5 eV of the Fermi level the density of states, per eV and atom and averaged over about 0.1 eV, is highest (1.56) at the upper end of that range. Within 1.5 eV of the Fermi level it is lowest (0.31) at −0.15 eV."]}, "run_times": {"this_property": ["Our DFT code, r²SCAN single point with density of states, 2 runs (12 atoms, 300 k-points, 1,620-point k-mesh for the density of states, spin-polarised): 25 to 91 s each on 16 vCPUs.", "Of these, the runs added for the analysis of the shells (methods run: r²SCAN) used 6.7 vCPU-minutes.", "Of these, the runs added for the analysis of the Fermi level (methods run: r²SCAN) used 24 vCPU-minutes.", "A calculation may also rest on runs that weren't added for it."]}}